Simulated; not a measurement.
{"formula": "Tm2O2S", "space_group": "P-3m1", "property": "infrared spectrum", "method": {"name": "r²SCAN, from the harmonic vibrations at Γ and the Born charges", "program": "our DFT code", "known_error": "In our tests of r²SCAN on 200 measured infrared and Raman lines of 41 crystals, half of the frequencies were within 1.6% and nine in ten within 7%, soft ones worst, but no intensity was compared with a measurement; none of those tests used our PAW files with 4f in the core."}, "notes": ["By symmetry, the optical modes are 2A1g + 2Eg, seen in Raman spectra alone; and 2A2u + 2Eu, seen in infrared spectra alone.", "Only a few kinds of bond are examined in naming a mode's motion, so it may also stretch others.", "The lines are at their harmonic, transverse frequencies. Stability away from Γ wasn't calculated. Intensities are areas, averaged over directions and for a mole of the formula as it's written. A relative one has the largest as 100, and is null where symmetry forbids the line. Brackets give the direction of the field that is absorbed. Only the main shares of the kinetic energy are given.", "The remaining notes are on the crystal's structure and ground state.", "Tm is calculated as trivalent, with its 4f electrons held in the core, so their moment and levels are left out. Its PAW file is pslibrary's, regenerated with an added f projector that was set by agreement with VASP.", "Tm's empty 4f level may really lie below the conduction band, and narrow the gap.", "The gap in r²SCAN is usually too narrow, unless a real 4f level lies inside it."], "caution": "The crystal's structure or ground state is in some doubt; see the notes after the results.", "values": {"infrared_active_lines": 4, "strongest_line_cm-1": 390, "its_intensity_km_per_mol": 1665, "total_intensity_km_per_mol": 3439, "highest_polar_longitudinal_frequency_cm-1": 570, "lines": [{"frequency_cm-1": 108, "symmetry": "Eg", "relative_intensity": null, "raman_active": true, "kinetic_energy": "Tm 98%"}, {"frequency_cm-1": 193, "symmetry": "A1g", "relative_intensity": null, "raman_active": true, "kinetic_energy": "Tm 99%"}, {"frequency_cm-1": 207, "symmetry": "Eu (⊥ c)", "relative_intensity": 33, "raman_active": false, "kinetic_energy": "S 90%"}, {"frequency_cm-1": 251, "symmetry": "A2u (∥ c)", "relative_intensity": 41, "raman_active": false, "kinetic_energy": "S 73%"}, {"frequency_cm-1": 390, "symmetry": "Eu (⊥ c)", "relative_intensity": 100, "raman_active": false, "kinetic_energy": "O 92%", "motion": "stretches Tm–O"}, {"frequency_cm-1": 457, "symmetry": "A2u (∥ c)", "relative_intensity": 32, "raman_active": false, "kinetic_energy": "O 79%, S 19%", "motion": "stretches Tm–O"}, {"frequency_cm-1": 465, "symmetry": "Eg", "relative_intensity": null, "raman_active": true, "kinetic_energy": "O 98%", "motion": "stretches Tm–O"}, {"frequency_cm-1": 495, "symmetry": "A1g", "relative_intensity": null, "raman_active": true, "kinetic_energy": "O 99%", "motion": "stretches Tm–O"}]}, "structure": {"cell": {"a": 3.714, "c": 6.49}, "sites": [["Tm", "2d", "1/3", "2/3", 0.284], ["O", "2d", "1/3", "2/3", 0.6289], ["S", "1a", 0, 0, 0]], "relaxed_in": "r²SCAN", "starting_structure": "a measured one from the Crystallography Open Database"}, "ground_state": {"method": "r²SCAN", "program": "our DFT code", "energy_above_hull_meV_per_atom": 0, "magnetic_order_without_4f_moments": "none"}, "notes_on_the_results": {"notes": ["The Born charges, as means over directions and each element's atoms, are 3.72 for Tm, −2.62 for O and −2.19 for S.", "The remaining notes are on the crystal's structure and ground state.", "Learned potentials relaxed some other structures of this formula and put them higher, and DFT didn't calculate them, so one may still be lower."]}, "run_times": {"this_property": ["Our DFT code, r²SCAN DFPT Γ-point phonons, permittivity and Born charges with their ground state (5 atoms, 144 k-points, 144-point k-mesh for the field's response in a reduced basis, 400-point k-mesh for the sum of the electric susceptibility): 88 s on 4 vCPUs (Intel Xeon)."]}}